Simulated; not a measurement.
{"film": "amorphous InGaZnO₄", "defect": "an oxygen vacancy", "method": "Plane-wave PAW DFT in VASP 6.6.1, with the potentials In_d, Ga_d_GW, Zn, O and H, at 450 eV, in a periodic amorphous cell of about 72 metal atoms, made self-consistent at the one k-point (¼, ¼, ¼). Each run begins with a rough one in PBEsol, which in a charged cell gives a BRMIX warning, as it starts from neutral atoms. Every run is a single point at a structure that r²SCAN relaxed in our DFT code, in a cell that a learned potential had quenched. A defect's structure is a minimum from a search about one site. It needn't be the lowest there, nor its charge the stable one. The cell has one defect for about 100 O, and a uniform background cancels any charge. Its O are matched to the perfect film's by the least movement, which also names any vacant site, and a distance from the defect is from the nearest of that site and its H. The O K edge is the absorption of X-rays by one O's 1s electron, in the dipole approximation, as the mean of three polarisations. The cell is made self-consistent, without spin, with a whole 1s electron or half of one taken from that O and from the cell, in the meta-GGA r²SCAN or LAK. With that density held, the empty levels are found at four special k-points. A line's energy is its level, plus the cost in total energy of the whole hole in the same functional, plus one constant for each method, which puts crystalline ZnO's highest peak at 537.6 eV, the median of seven published spectra, which span 1.1 eV. Lines are Gaussians, 1 eV wide at half height, and there are no vibrations or excitations of a second electron. Everything is for 528 to 548 eV. The edge is where the cross-section first reaches 0.25 Mb, the mean energy is weighted by it, and a peak is a maximum that stands out by 3% of the highest. An initial-state shift is the depth of r²SCAN's 1s level with no hole, less the mean in the perfect cell. For that, the levels of the half of the atoms that lie furthest from the defect are aligned with the perfect cell's. The O is the hydroxyl's, or at a vacancy the one within 4 Å whose level the vacancy changes most, up or down. It's compared with the O at the same site of the perfect film. A film's spectrum would be the mean over all its O. In, Ga and Zn count as bonded to O within 2.65, 2.35 and 2.5 Å, and to H within 2.45, 2.2 and 2.25, and H to O within 1.3.", "film's_making": "The film is modelled by 8 cubic, periodic and stoichiometric cells of 168 atoms, with no surface and no hydrogen of their own. A learned potential cooled each from a melt, at 10 K/ps from 1,900 to 700 K, at no pressure. r²SCAN relaxed the cells to zero pressure, though a cube keeps a shear stress of about 1 GPa, and aged them: it put a vacancy (neutral, and +2) or a proton at each O, or a hydride beside each metal atom, relaxed, undid that and relaxed again, and kept any form that was over 0.04 eV lower with no O–O or metal–metal bond. A wider search can still find lower ones. A sputtered or ALD film isn't made so, and its structure may differ.", "known_errors": "At three sites in r²SCAN with a whole hole, a 3×3×3 mesh in place of the four k-points changed the cross-section by 1% on average, and moved the edge and peaks by at most 0.1 eV, though a faint peak can come or go. No larger cell was tried, and no second code has repeated a spectrum.", "lab_check": "Six measured peaks of crystalline β-Ga₂O₃, In₂O₃ and Mg(OH)₂ were compared with our nearest ones. On the scale that we had fixed beforehand, from the highest peaks of ZnO and MgO, r²SCAN's with a whole hole were 1.0 eV off on average, or 30% of the peaks' spacing, which misses our bar of 15%. That matched different peaks of MgO, so after seeing the spectra we set the scale here on ZnO alone. On it the miss is 0.5 eV (15%) with a whole hole in either functional, which is no fresh test. Half a hole does as well on the oxides, but gives no separate first peak in the hydroxide. The heights weren't checked, and we found no measured spectrum of a film like these or of a defect.", "series": "O K edges: oxygen vacancies in amorphous InGaZnO₄", "cell": {"name": "cell 7, site 145", "atoms_with_no_defect": "In24 Ga24 Zn24 O96", "side_Å": 12.85, "film's_density_g/cm³": 5.84}, "charge": "0", "metals_about_the_vacant_site_in_the_perfect_film": "In2Ga2", "atoms_within_4_Å_of_the_defect_or_described_below,_by_their_numbers_in_this_cell,_xyz_in_Å": "the vacant site: 0.00 0.00 0.00; In 10: 0.12 -1.34 0.83; Ga 45: -0.34 -0.88 -1.71; Ga 35: 1.57 1.10 1.38; In 21: -2.58 0.22 0.11; O 113: -1.78 -0.74 1.79; O 108: -0.02 0.72 -2.66; O 98: -0.03 1.92 2.03; O 102: -0.85 -2.53 -0.87; O 86: 1.04 -0.35 2.70; O 138: 2.88 -0.09 0.45; Zn 58: 1.10 2.01 -1.82; O 153: -2.23 -0.40 -1.86; O 156: 1.88 2.27 -0.12; O 101: -2.10 2.27 -0.06; O 75: 1.31 -1.57 -2.49; Zn 67: 2.72 -1.48 -1.11; Zn 55: -0.75 0.58 3.33; O 145: 1.19 -2.87 1.71; Zn 52: -0.89 3.41 1.01", "about_this_form": ["In r²SCAN this form's highest filled level lies 0.3 to 0.7 eV under the conduction edge. ", "The perfect film here is a lower form of the cell, to which the search for this defect led."], "O": "atom 102", "is": "the most changed O within 4 Å", "neighbours_(and_how_many_O_each_metal_has)": "Ga at 1.83 Å (4 O), Ga at 1.92 Å (4 O), In at 2.28 Å (4 O)", "from_the_defect_Å": 2.8, "in_the_perfect_film": "Ga at 1.84 Å (4 O), Ga at 1.95 Å (5 O), In at 2.12 Å (6 O)", "moved_from_there_Å": 0.11, "initial-state_shift_in_r²SCAN_eV": -0.42, "of_which_the_change_from_the_perfect_film_eV": -0.36, "absorption_in_the_perfect_film": {"cross-section_in_Mb_at_every_0.5_eV_from_528_eV": {"r²SCAN, whole hole": "0.00 0.00 0.00 0.00 0.00 0.00 0.02 0.07 0.21 0.41 0.63 0.84 0.94 0.99 0.91 0.74 0.68 0.71 0.76 0.77 0.69 0.58 0.56 0.56 0.56 0.57 0.61 0.67 0.66 0.58 0.54 0.49 0.40 0.36 0.36 0.35 0.34 0.31 0.27 0.30 0.35", "r²SCAN, half a hole": "0.00 0.00 0.00 0.00 0.00 0.02 0.05 0.14 0.24 0.36 0.50 0.67 0.90 1.02 0.90 0.79 0.81 0.85 0.92 0.92 0.79 0.72 0.69 0.69 0.67 0.67 0.76 0.82 0.80 0.76 0.73 0.60 0.52 0.49 0.46 0.44 0.40 0.34 0.32 0.35 0.39", "LAK, whole hole": "0.00 0.00 0.00 0.00 0.00 0.00 0.02 0.09 0.24 0.44 0.65 0.83 0.92 0.95 0.86 0.71 0.67 0.71 0.75 0.75 0.64 0.54 0.53 0.53 0.52 0.54 0.57 0.64 0.65 0.58 0.53 0.49 0.41 0.35 0.35 0.36 0.35 0.31 0.28 0.31 0.36"}, "peaks_in_eV_(and_Mb)": {"r²SCAN, whole hole": "534.5 (0.99), 537.4 (0.78), 541.6 (0.68)", "r²SCAN, half a hole": "534.4 (1.02), 537.2 (0.94), 541.5 (0.83)", "LAK, whole hole": "534.4 (0.96), 537.2 (0.76), 541.8 (0.66)"}, "edge_eV": {"r²SCAN, whole hole": 532.1, "r²SCAN, half a hole": 532.05, "LAK, whole hole": 532.01}, "mean_energy_eV": {"r²SCAN, whole hole": 538.81, "r²SCAN, half a hole": 539.16, "LAK, whole hole": 538.8}}, "absorption_with_the_defect": {"cross-section_in_Mb_at_every_0.5_eV_from_528_eV": {"r²SCAN, whole hole": "0.00 0.00 0.00 0.00 0.03 0.09 0.19 0.31 0.44 0.61 0.71 0.74 0.73 0.71 0.66 0.63 0.63 0.75 0.82 0.72 0.59 0.54 0.54 0.53 0.55 0.62 0.65 0.63 0.61 0.59 0.51 0.41 0.38 0.37 0.35 0.33 0.30 0.28 0.32 0.35 0.36", "r²SCAN, half a hole": "0.00 0.00 0.01 0.04 0.10 0.17 0.26 0.36 0.48 0.58 0.67 0.74 0.76 0.73 0.71 0.69 0.77 0.89 0.90 0.83 0.74 0.69 0.66 0.62 0.66 0.72 0.75 0.76 0.79 0.75 0.60 0.52 0.50 0.46 0.43 0.38 0.34 0.35 0.37 0.39 0.42", "LAK, whole hole": "0.00 0.00 0.00 0.01 0.04 0.11 0.22 0.33 0.46 0.62 0.70 0.71 0.70 0.68 0.64 0.62 0.65 0.74 0.77 0.65 0.54 0.51 0.50 0.49 0.52 0.60 0.63 0.61 0.60 0.58 0.51 0.41 0.38 0.37 0.35 0.33 0.29 0.29 0.33 0.35 0.35"}, "peaks_in_eV_(and_Mb)": {"r²SCAN, whole hole": "533.4 (0.74), 536.9 (0.82), 540.9 (0.65)", "r²SCAN, half a hole": "533.8 (0.77), 536.8 (0.91), 542.1 (0.79)", "LAK, whole hole": "533.3 (0.72), 536.8 (0.78), 540.9 (0.63)"}, "edge_eV": {"r²SCAN, whole hole": 531.23, "r²SCAN, half a hole": 530.94, "LAK, whole hole": 531.15}, "mean_energy_eV": {"r²SCAN, whole hole": 538.6, "r²SCAN, half a hole": 538.75, "LAK, whole hole": 538.59}}, "change_from_the_perfect_film_eV": {"edge": {"r²SCAN, whole hole": -0.87, "r²SCAN, half a hole": -1.11, "LAK, whole hole": -0.87}, "mean energy": {"r²SCAN, whole hole": -0.2, "r²SCAN, half a hole": -0.4, "LAK, whole hole": -0.21}}, "run_times": ["r²SCAN ground state, with core levels and field gradients, in VASP, 2 runs (167 to 168 atoms): 569 to 652 s each on 16 vCPUs (AMD EPYC, Intel Xeon).", "r²SCAN single point with a core hole, and its absorption at that density, in VASP, 2 runs (167 to 168 atoms): 2,462 to 2,946 s each on 16 vCPUs (AMD EPYC).", "r²SCAN single point with half a core hole, and its absorption at that density, in VASP, 2 runs (167 to 168 atoms): 1,900 to 2,347 s each on 16 vCPUs (Intel Xeon).", "LAK single point with a core hole, and its absorption at that density, in VASP, 2 runs (167 to 168 atoms): 1,964 to 2,193 s each on 16 vCPUs (AMD EPYC, Intel Xeon).", "LAK ground state, with core levels and field gradients, in VASP, 2 runs (167 to 168 atoms): 915 to 970 s each on 16 vCPUs (Intel Xeon)."]}